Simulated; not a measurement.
{"formula": "Y3ScO6", "space_group": "R-3", "property": "phonon spectrum", "method": {"name": "harmonic phonons by finite displacements in r²SCAN", "program": "The DFT code for the forces and phonopy 4.13 for the interpolation, with our own scripts for the force constants and sums", "known_error": "In our tests of r²SCAN on insulators without moments, the highest optical frequency at Γ, without any longitudinal shift, was typically 1.3% from the measured one (91 crystals) and the entropy at 298 K 1.2% (62), with nine in ten within about 6 and 4%, but one soft polar mode was 30% too low."}, "notes": ["The force constants are from frozen waves at 4 distinct wavevectors, on a superlattice that is at least 13 Å across.", "The LO–TO splitting is from Born charges and ε∞ found by perturbation theory with r²SCAN.", "The optical frequencies at Γ are without the shift of the longitudinal modes.", "The sums over the modes are given whether or not the crystal survives to each temperature, and leave out anharmonicity and thermal expansion.", "An instability between the calculated wavevectors could be missed, as could a weak one to a uniform strain.", "The Debye temperature is that of a Debye spectrum with the same mean frequency, and can lie far from the usual one, which rests on the sound waves.", "The dispersion's lines are in the reciprocal axes of the conventional cell, and run from Γ up to the wave that doubles the primitive cell. A point with * is interpolated, which is least sure for the lowest branches, and can make a real mode imaginary. At ζ = 0 the longitudinal modes have their shift for that direction.", "Wavevectors q are in the reciprocal axes of the conventional cell.", "The remaining notes are on the crystal's structure and ground state.", "The gap in r²SCAN is typically 20 to 30% too narrow, by our tests."], "values": {"has_imaginary_modes": false, "highest_frequency_cm-1": 658, "optical_frequencies_at_gamma_cm-1": [108, 108, 127, 152, 170, 170, 171, 171, 182, 191, 208, 208, 240, 246, 263, 263, 276, 276, 281, 281, 282, 283, 283, 310, 313, 313, 336, 336, 336, 340, 340, 355, 361, 375, 375, 379, 380, 380, 390, 399, 403, 403, 408, 452, 452, 464, 473, 473, 490, 490, 549, 573, 573, 577, 577, 604, 636], "highest_longitudinal_frequency_at_gamma_cm-1": 652, "frequencies_at_zone_boundary_cm-1": {"q = (1/2, 0, 1/2)": [80, 86, 92, 104, 139, 146, 148, 155, 164, 169, 171, 177, 180, 188, 204, 209, 233, 239, 261, 270, 274, 284, 285, 286, 289, 293, 311, 317, 319, 322, 335, 336, 342, 353, 355, 363, 370, 374, 380, 384, 386, 399, 408, 416, 437, 437, 454, 461, 468, 475, 489, 493, 542, 552, 571, 572, 601, 605, 636, 648], "q = (0, 1/2, 1)": [101, 112, 120, 124, 124, 130, 137, 142, 155, 157, 178, 186, 199, 202, 208, 215, 222, 243, 246, 253, 268, 272, 277, 281, 285, 298, 300, 314, 316, 322, 325, 334, 346, 348, 353, 362, 366, 375, 381, 386, 389, 404, 415, 426, 433, 442, 455, 460, 461, 478, 491, 510, 528, 562, 566, 567, 602, 618, 631, 654], "q = (0, 0, 3/2)": [103, 103, 111, 111, 128, 149, 149, 151, 158, 172, 176, 176, 186, 186, 218, 220, 220, 245, 260, 263, 263, 278, 283, 283, 293, 293, 293, 303, 303, 324, 324, 326, 326, 330, 344, 359, 369, 369, 372, 372, 399, 416, 426, 434, 434, 436, 436, 475, 475, 490, 494, 494, 526, 563, 590, 590, 590, 590, 638, 658]}, "dispersion_cm-1": {"(ζ, 0, 0)": {"ζ = 0": [0, 0, 0, 108, 108, 127, 152, 170, 170, 171, 171, 182, 191, 208, 208, 240, 246, 263, 263, 276, 280, 281, 281, 282, 283, 286, 310, 313, 322, 336, 336, 340, 340, 355, 361, 369, 375, 379, 380, 380, 385, 390, 399, 403, 408, 452, 452, 464, 468, 473, 490, 490, 549, 567, 573, 573, 577, 604, 636, 650], "ζ = 3/4*": [97, 102, 106, 118, 129, 141, 148, 152, 158, 164, 177, 179, 189, 190, 201, 214, 228, 235, 257, 266, 271, 277, 281, 286, 294, 299, 300, 305, 308, 314, 331, 340, 343, 348, 352, 354, 364, 373, 377, 386, 394, 407, 414, 422, 431, 447, 451, 459, 470, 476, 492, 499, 536, 563, 569, 583, 587, 608, 636, 653], "ζ = 3/2": [101, 112, 120, 124, 124, 130, 137, 142, 155, 157, 178, 186, 199, 202, 208, 215, 222, 243, 246, 253, 268, 272, 277, 281, 285, 298, 300, 314, 316, 322, 325, 334, 346, 348, 353, 362, 366, 375, 381, 386, 389, 404, 415, 426, 433, 442, 455, 460, 461, 478, 491, 510, 528, 562, 566, 567, 602, 618, 631, 654]}, "(ζ, ζ, 0)": {"ζ = 0": [0, 0, 0, 108, 108, 127, 152, 170, 170, 171, 171, 182, 191, 208, 208, 240, 246, 263, 263, 276, 280, 281, 281, 282, 283, 286, 310, 313, 322, 336, 336, 340, 340, 355, 361, 369, 375, 379, 380, 380, 385, 390, 399, 403, 408, 452, 452, 464, 468, 473, 490, 490, 549, 567, 573, 573, 577, 604, 636, 650], "ζ = 1/3*": [81, 92, 113, 123, 129, 131, 141, 153, 158, 169, 171, 175, 185, 198, 206, 221, 233, 236, 252, 264, 270, 276, 281, 286, 288, 295, 307, 316, 318, 324, 327, 335, 347, 350, 353, 355, 369, 375, 380, 384, 389, 401, 413, 422, 430, 447, 451, 459, 465, 477, 490, 505, 538, 558, 561, 571, 597, 617, 634, 652], "ζ = 1/2": [101, 112, 120, 124, 124, 130, 137, 142, 155, 157, 178, 186, 199, 202, 208, 215, 222, 243, 246, 253, 268, 272, 277, 281, 285, 298, 300, 314, 316, 322, 325, 334, 346, 348, 353, 362, 366, 375, 381, 386, 389, 404, 415, 426, 433, 442, 455, 460, 461, 478, 491, 510, 528, 562, 566, 567, 602, 618, 631, 654]}, "(0, 0, ζ)": {"ζ = 0": [0, 0, 0, 108, 108, 127, 152, 170, 170, 171, 171, 182, 191, 208, 208, 240, 246, 263, 263, 276, 276, 281, 281, 283, 283, 298, 310, 313, 313, 336, 336, 337, 340, 340, 360, 375, 375, 379, 380, 380, 380, 390, 403, 403, 408, 452, 452, 459, 473, 473, 490, 490, 534, 573, 573, 577, 577, 604, 636, 652], "ζ = 3/4*": [73, 73, 127, 134, 134, 138, 149, 149, 157, 164, 164, 168, 189, 192, 192, 230, 236, 236, 262, 271, 271, 283, 283, 288, 295, 295, 297, 305, 305, 323, 323, 338, 348, 348, 360, 361, 361, 370, 383, 383, 397, 405, 415, 417, 417, 456, 456, 458, 469, 469, 491, 491, 537, 575, 575, 584, 589, 589, 638, 650], "ζ = 3/2": [103, 103, 111, 111, 128, 149, 149, 151, 158, 172, 176, 176, 186, 186, 218, 220, 220, 245, 260, 263, 263, 278, 283, 283, 293, 293, 293, 303, 303, 324, 324, 326, 326, 330, 344, 359, 369, 369, 372, 372, 399, 416, 426, 434, 434, 436, 436, 475, 475, 490, 494, 494, 526, 563, 590, 590, 590, 590, 638, 658]}}, "density_of_states": {"bin_width_cm-1": 40, "percent_of_modes": [0, 1, 5, 8, 8, 6, 8, 12, 11, 10, 6, 8, 3, 3, 5, 4, 2]}, "mean_frequency_cm-1": 334, "mean_frequency_by_element_cm-1": {"Y": 201, "Sc": 289, "O": 408}, "debye_temperature_of_the_mean_frequency_K": 640, "widest_gap_cm-1": 16, "branch_groups": [{"branches": 52, "range_cm-1": [0, 510], "kinetic_energy_percent": {"O": 55, "Y": 34, "Sc": 11}}, {"branches": 6, "range_cm-1": [526, 618], "kinetic_energy_percent": {"O": 93}}, {"branches": 1, "range_cm-1": [631, 638], "kinetic_energy_percent": {"O": 91}}, {"branches": 1, "range_cm-1": [647, 658], "kinetic_energy_percent": {"O": 93}}], "zero_point_energy_meV_per_atom": 62.1, "vibrational_free_energy_meV_per_atom": {"50 K": 62, "100 K": 61, "200 K": 53, "298 K": 37, "600 K": -48, "1000 K": -217}, "vibrational_entropy_J_per_K_mol_atoms": {"50 K": 0.8, "100 K": 3.7, "200 K": 11.7, "298 K": 18.9, "600 K": 34.2, "1000 K": 46.5}, "isochoric_heat_capacity_J_per_K_mol_atoms": {"50 K": 2.0, "100 K": 7.3, "200 K": 15.8, "298 K": 19.8, "600 K": 23.4, "1000 K": 24.4}, "isochoric_specific_heat_at_298_K_J_per_g_K": 0.486, "mean_on_site_force_constant_N_per_m": {"Y": 257, "Sc": 254, "O": 171}, "rms_displacement_along_one_axis_at_298_K_Å": {"Y": 0.063, "Sc": 0.065, "O": 0.075}, "rms_displacement_along_one_axis_at_0_K_Å": {"Y": 0.034, "Sc": 0.04, "O": 0.055}, "rms_displacement_by_axis_at_298_K_Å": {"Y": {"c": 0.066, "perpendicular to c": 0.061}, "Sc": {"c": 0.067, "perpendicular to c": 0.064}, "O": {"c": 0.08, "perpendicular to c": 0.073}}}, "structure": {"cell": {"a": 9.444, "c": 10.956}, "sites": [["Y", "18f", 0.0412, 0.267, 0.2058], ["Sc", "3a", 0, 0, 0], ["Sc", "3b", 0, 0, 0.5], ["O", "18f", 0.0277, 0.1856, 0.8797], ["O", "18f", 0.0274, 0.2092, 0.4033]], "relaxed_in": "r²SCAN", "starting_structure": "a calculated one from the Materials Cloud three-dimensional crystals database, as copied in the data set Massive Atomic Diversity"}, "ground_state": {"method": "r²SCAN", "program": "dft", "energy_above_hull_meV_per_atom": 0, "magnetic_order": "none"}, "notes_on_the_results": {"notes": ["The zone's boundary is listed only where a wave doubles the cell. The softest mode there has 72% of its kinetic energy on Y and 18% on O."]}, "run_times": {"this_property": ["r²SCAN single point (20 atoms, 4×4×4 k-mesh): 6 s on 4 vCPUs (AMD EPYC).", "r²SCAN single point, 95 runs: from 7 s (20 atoms, 4×4×4 k-mesh) to 31 s (40 atoms, 32 k-points) on 16 vCPUs (AMD EPYC), summing to 27 min.", "r²SCAN DFPT permittivity and Born charges with their ground state (20 atoms, 54 k-points): 43 s on 16 vCPUs (AMD EPYC).", "phonopy, phonon spectrum and thermal properties from given force constants (20 atoms): 5 s on 4 vCPUs (AMD EPYC).", "phonopy, phonon density of states from given force constants (20 atoms): 3 s on 4 vCPUs (AMD EPYC).", "phonopy, phonon dispersion from given force constants (20 atoms): 2 s on 4 vCPUs (AMD EPYC).", "Together these used 7.5 vCPU-hours."]}}